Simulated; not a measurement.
{"formula": "Nb4WRh", "space_group": "P2/m", "property": "electric field gradients and quadrupole couplings", "method": {"name": "r²SCAN", "program": "dft", "known_error": "In our tests on 74 crystals, 83 quadrupole couplings of various elements lay typically 10% from the measured ones, and within 25% four times in five, though small ones can be far off."}, "notes": ["The gradients are for atoms at rest. Vzz is the tensor's principal value of largest size. A coupling is the size of eQVzz/h, for the isotope's tabulated quadrupole moment Q (Stone, IAEA, INDC(NDS)-0833, 2021). A site's number counts its element's sites in the structure's order.", "Spin–orbit coupling is left out, which can move the gradients at and beside W. In our tests it moved some heavy elements' by next to nothing, and Bi's in Bi₂Se₃ by over half.", "We haven't compared a gradient at W with measurement, so the known error doesn't cover it."], "caution": "Some of these results are doubtful; see the notes after them.", "structure": {"cell": {"a": 7.215, "b": 3.253, "c": 9.085, "beta": 108.24}, "sites": [["Nb", "1a", 0, 0, 0], ["Nb", "1c", 0, 0, 0.5], ["Nb", "2n", 0.0041, 0.5, 0.2492], ["Nb", "2n", 0.3358, 0.5, 0.5824], ["Nb", "2n", 0.3372, 0.5, 0.0864], ["W", "2m", 0.3381, 0, 0.3317], ["Rh", "2m", 0.3331, 0, 0.8349]], "relaxed_in": "r²SCAN", "starting_structure": "a calculated one from the Alexandria database"}, "values": {"sites": {"Nb1": {"Vzz_1e21_V_per_m2": 8.01, "asymmetry": 0.03, "Vzz_axis": "at 50° to its shortest bond (to Nb)", "isotope": "93Nb", "quadrupole_coupling_size_MHz": 62.0, "highest_NQR_line_MHz": 10.3}, "Nb2": {"Vzz_1e21_V_per_m2": 8.69, "asymmetry": 0.21, "Vzz_axis": "at 55° to its shortest bond (to Nb)", "isotope": "93Nb", "quadrupole_coupling_size_MHz": 67.2, "highest_NQR_line_MHz": 11.2}, "Nb3": {"Vzz_1e21_V_per_m2": 2.28, "asymmetry": 0.63, "Vzz_axis": "at 36° to its shortest bond (to Nb)", "isotope": "93Nb", "quadrupole_coupling_size_MHz": 17.6, "highest_NQR_line_MHz": 2.84}, "Nb4": {"Vzz_1e21_V_per_m2": 0.44, "asymmetry": 0.08, "Vzz_axis": "at 84° to its shortest bond (to W)", "isotope": "93Nb", "quadrupole_coupling_size_MHz": 3.39, "highest_NQR_line_MHz": 0.565}, "Nb5": {"Vzz_1e21_V_per_m2": 1.77, "asymmetry": 0.34, "Vzz_axis": "at 87° to its shortest bond (to W)", "isotope": "93Nb", "quadrupole_coupling_size_MHz": 13.7, "highest_NQR_line_MHz": 2.26}, "W": {"Vzz_1e21_V_per_m2": 9.38, "asymmetry": 0.62}, "Rh": {"Vzz_1e21_V_per_m2": 6.04, "asymmetry": 0.95}}}, "ground_state": {"method": "r²SCAN", "program": "dft", "energy_above_hull_meV_per_atom": 44, "magnetic_order": "none"}, "notes_on_the_results": {"notes": ["At Nb4, a coarser mesh of k-points changes the gradient by 8%.", "By Löwdin's projections, Nb1's d orbitals hold 4.43 electrons, and dxy + dx²−y² − (dxz + dyz)/2 − dz² is −0.01, with z along the axis of Vzz; Nb2's d orbitals hold 4.45 electrons, and dxy + dx²−y² − (dxz + dyz)/2 − dz² is 0.00, with z along the axis of Vzz; Nb3's d orbitals hold 4.28 electrons, and dxy + dx²−y² − (dxz + dyz)/2 − dz² is −0.15, with z along the axis of Vzz. These counts move charge from anions to cations, so they compare only between sites with like neighbours, and to about 0.03 electron. A positive imbalance makes Vzz more positive, but uneven p orbitals, which aren't counted, often outweigh it.", "At W and Rh, a coarser mesh of k-points may change the gradient by up to a quarter, or by 0.04 × 10²¹ V/m² where it is small.", "Where the asymmetry is near 1, Vzz's sign and axis say little."]}, "run_times": {"this_property": ["r²SCAN single point with electric field gradients, 2 runs (12 atoms): 14 s (440 k-points) and 22 s (910 k-points) on 16 vCPUs (AMD EPYC).", "r²SCAN single point (12 atoms, 440 k-points): 19 s on 16 vCPUs (AMD EPYC).", "Together these used 15 vCPU-minutes."]}}